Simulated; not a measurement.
{"formula": "MgTiTa", "space_group": "P4/nmm", "property": "orbital make-up of the electronic states", "method": {"name": "r²SCAN, with Löwdin's projections of the states", "program": "our DFT code", "known_error": "In our tests on 61 crystals, our DFT code and VASP agreed within 0.05 eV on a centre and 1 point on a share nine times in ten, but another choice of orbitals often changes a share by 10 to 60% of itself, and typically moves a centre by 0.1 eV, or by 0.3 for an early metal's d and 0.7 for a metal's p."}, "notes": ["Our DFT code projects the states on free atoms' orbitals, made orthogonal by Löwdin's method, and our own script averages over energy, so counts and shares are approximate.", "A shell's centre is the mean energy of the middle 80% of its filled states, over all its element's atoms, and its marks are the means around their 10% and 90% points. Its count includes its share of the bonds, so a formally empty shell has one too.", "Energies are from the Fermi level, and states are counted down to −17 eV. A shell may have gaps between its marks, so its centre is a mean and needn't be a level. Weight in a distant band can pull a mark far out, and the centre too.", "Densities of states are of both spins, and are converged to about 5%, except beside narrow peaks and in dips. Those at the Fermi level are averaged over about 0.1 eV, so beside a steep edge they take in its tail.", "The rest of the states lies in shells that aren't named, such as most elements' outer s, or in no orbital, as between the atoms. Most metals' empty p shells aren't projected on, so their neighbours' counts and shares take in part of that weight.", "These states are calculated without spin–orbit coupling, which would split Ta 5d."], "structure": {"origin_choice": 2, "cell": {"a": 3.285, "c": 10.681}, "sites": [["Mg", "2c", 0.25, 0.25, 0.0932], ["Ti", "2c", 0.25, 0.25, 0.7202], ["Ta", "2c", 0.25, 0.25, 0.4242]], "relaxed_in": "r²SCAN", "starting_structure": "a calculated one from the Alexandria database"}, "values": {"filled_shells": {"Ti 3d": {"electrons_per_atom": 2.9, "centre_eV": -1.23, "lower_mark_eV": -2.9, "upper_mark_eV": -0.3}, "Ta 5d": {"electrons_per_atom": 4.2, "centre_eV": -1.72, "lower_mark_eV": -3.5, "upper_mark_eV": -0.4}}, "states_at_the_fermi_level_per_eV_per_atom": 0.8, "mean_states_per_eV_per_atom_in_ranges_from_the_fermi_level": {"−1.5 to 0 eV": 1.13, "−0.3 to 0 eV": 0.94, "0 to 0.3 eV": 0.76, "0 to 1.5 eV": 0.98}, "shares_at_the_fermi_level_percent": {"Ti 3d": 44, "Ta 5d": 30, "the rest": 25}, "states_at_the_fermi_level_per_eV_per_atom_of_its_element": {"Ti 3d": 1.06, "Ta 5d": 0.73}}, "ground_state": {"method": "r²SCAN", "program": "our DFT code", "energy_above_hull_meV_per_atom": 69, "magnetic_order": "none"}, "notes_on_the_results": {"notes": ["Within 1.5 eV of the Fermi level the density of states, per eV and atom and averaged over about 0.1 eV, is highest (1.52) at −1.00 eV. It stays above half of that from −1.43 to +0.18 eV. Within 1.5 eV of the Fermi level it is lowest (0.32) at the upper end of that range."]}, "run_times": {"this_property": ["Our DFT code, r²SCAN single point with density of states (6 atoms, 484 k-points, 2,400-point k-mesh for the density of states): 26 s on 4 vCPUs (AMD EPYC)."]}}